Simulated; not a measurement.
{"formula": "CaSnO3", "space_group": "Pnma", "property": "the elastic constants, and the bulk, shear and Young's moduli", "method": {"name": "small strains, starting from the crystal as relaxed in r²SCAN+D4", "program": "our DFT code", "run_in": "r²SCAN+D4", "as_run": ["Our DFT code strained the relaxed crystal, in r²SCAN+D4."], "in_general": "The cell is strained slightly along each independent direction, its atoms are relaxed, and the elastic constants are read from the stresses, in the ground state's own method and magnetic order. The moduli are Hill's means for a dense polycrystal at 0 K. They say how a perfect crystal gives at first, and nothing of when it yields or breaks. Our DFT code, VASP or ABINIT gives the forces and stresses, and our own scripts fit the constants to them. Outside our DFT code they also relax the atoms, and they correct VASP's stress for its cutoff."}, "notes": ["Our DFT code strained the relaxed crystal, in r²SCAN+D4."], "structure": {"cell": {"a": 5.673, "b": 7.876, "c": 5.5}, "sites": [["Ca", "4c", 0.0536, 0.25, 0.4858], ["Sn", "4a", 0, 0, 0], ["O", "4c", 0.4612, 0.25, 0.6042], ["O", "8d", 0.201, 0.5545, 0.6975]], "relaxed_in": "r²SCAN+D4", "starting_structure": "a measured one from the Crystallography Open Database"}, "values": {"bulk_modulus_in_GPa": 169, "shear_modulus_in_GPa": 90, "Young's_modulus_in_GPa": 229}, "notes_on_the_results": {"notes": ["Elastic constants in GPa (atoms relaxed under strains of about 1%, x along a and y in the plane of a and b): C₁₁ = 308, C₁₂ = 104, C₁₃ = 124, C₂₂ = 289, C₂₃ = 102, C₃₃ = 268, C₄₄ = 81.2, C₅₅ = 92.1, C₆₆ = 101.", "A polycrystal, by Hill's mean: bulk modulus 169 GPa, shear modulus 90.0 GPa, Young's modulus 229 GPa, Poisson's ratio 0.27.", "A scan of these strained cells with the program dftd4 found no sharp step in D4."]}, "run_times": {"this_calculation": ["Our DFT code, r²SCAN+D4 relaxation in a fixed cell for the elastic constants, 7 runs (20 atoms, 72 k-points): from 9 s to 28 s (both of those: 4 steps) on 16 vCPUs, summing to 1.7 min.", "dftd4, D4 dispersion coefficients under strain (20 atoms): 1 s on 4 vCPUs (Intel Xeon).", "Together these used 27 vCPU-minutes."]}}